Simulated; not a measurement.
{"formula": "Sc8Ag2Al", "space_group": "C2/m", "property": "electric field gradients and quadrupole couplings", "method": {"name": "r²SCAN", "program": "dft", "known_error": "In our tests on 74 crystals, none a known magnet or with a U, 83 quadrupole couplings lay typically 10% from the measured ones, but small ones can be far off, and in four salts with nearly degenerate d orbitals Fe's Mössbauer splittings were mostly 1.6 to 3 times too large."}, "notes": ["The gradients are for atoms at rest. Vzz is the tensor's principal value of largest size. A coupling is the size of eQVzz/h, for the isotope's tabulated quadrupole moment Q (Stone, IAEA, INDC(NDS)-0833, 2021). A site's number counts its element's sites in the structure's order.", "The gradients are those of the magnetic state, whose order, uneven filling of the orbitals or slight distortion can give a site a gradient or an asymmetry that the structure's symmetry forbids. Where it makes a site's atoms differ, the largest is given. An NQR line leaves out the hyperfine field of that order, which would split it."], "caution": "Some of these results are doubtful; see the notes after them.", "structure": {"cell": {"a": 14.992, "b": 4.791, "c": 7.686, "beta": 118.34}, "sites": [["Sc", "4i", 0.0975, 0, 0.4533], ["Sc", "4i", 0.1823, 0, 0.9541], ["Sc", "4i", 0.3596, 0, 0.8074], ["Sc", "4i", 0.4378, 0, 0.2758], ["Ag", "4i", 0.281, 0, 0.3807], ["Al", "2a", 0, 0, 0]], "relaxed_in": "r²SCAN", "starting_structure": "a calculated one from the Alexandria database"}, "values": {"sites": {"Sc1": {"Vzz_1e21_V_per_m2": -1.35, "asymmetry": 0.06, "isotope": "45Sc", "quadrupole_coupling_size_MHz": 7.2, "highest_NQR_line_MHz": 1.54}, "Sc2": {"Vzz_1e21_V_per_m2": 3.61, "asymmetry": 0.41, "isotope": "45Sc", "quadrupole_coupling_size_MHz": 19.2, "highest_NQR_line_MHz": 4.04}, "Sc3": {"Vzz_1e21_V_per_m2": -1.48, "asymmetry": 0.05, "isotope": "45Sc", "quadrupole_coupling_size_MHz": 7.89, "highest_NQR_line_MHz": 1.69}, "Sc4": {"Vzz_1e21_V_per_m2": 2.15, "asymmetry": 0.51, "isotope": "45Sc", "quadrupole_coupling_size_MHz": 11.5, "highest_NQR_line_MHz": 2.39}, "Ag": {"Vzz_1e21_V_per_m2": 1.5, "asymmetry": 0.22}, "Al": {"Vzz_1e21_V_per_m2": -0.89, "asymmetry": 0.14, "Vzz_axis": "at 33° to its shortest bond (to Sc)", "isotope": "27Al", "quadrupole_coupling_size_MHz": 3.16, "highest_NQR_line_MHz": 0.945}}}, "ground_state": {"method": "r²SCAN", "program": "dft", "energy_above_hull_meV_per_atom": 75, "magnetic_order": "antiferromagnetic", "kind_of_order_is_decided_in_this_method": false}, "notes_on_the_results": {"notes": ["By Löwdin's projections, Al's p orbital along the axis of Vzz holds 1.04 electrons, and the two across it 1.00 each on average. These counts move charge from anions to cations, so they compare only between sites with like neighbours, and to about 0.03 electron. In our tests an imbalance of under 0.2 electron followed the gradient poorly.", "At Sc1, Sc2, Sc3, Sc4 and Ag, a coarser mesh of k-points may change the gradient by up to a quarter, or by 0.04 × 10²¹ V/m² where it is small.", "The remaining notes are on the crystal's structure and ground state.", "The magnetic order is undecided, since the lowest states are too close to rank with confidence. DFT often gives a metal weak moments that the real one lacks, so this one's may not be real."]}, "run_times": {"this_property": ["r²SCAN single point with electric field gradients, 2 runs (22 atoms, spin-polarised): 2.5 min (225 k-points) and 3.4 min (480 k-points) on 16 vCPUs (AMD EPYC).", "r²SCAN single point (22 atoms, 240 k-points, spin-polarised): 2.1 min on 16 vCPUs (AMD EPYC).", "Together these used 2.1 vCPU-hours."]}}